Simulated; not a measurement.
{"formula": "Mg4Ni3Pd", "space_group": "R-3m", "property": "orbital make-up of the electronic states", "method": {"name": "r²SCAN, with Löwdin's projections of the states", "program": "our DFT code", "known_error": "In our tests on 61 crystals, our DFT code and VASP agreed within 0.05 eV on a centre and 1 point on a share nine times in ten, but another choice of orbitals often changes a share by 10 to 60% of itself, and typically moves a centre by 0.1 eV, or by 0.3 for an early metal's d and 0.7 for a metal's p."}, "notes": ["Our DFT code projects the states on free atoms' orbitals, made orthogonal by Löwdin's method, and our own script averages over energy, so counts and shares are approximate.", "A shell's centre is the mean energy of the middle 80% of its filled states, over all its element's atoms, and its marks are the means around their 10% and 90% points. Its count includes its share of the bonds, so a formally empty shell has one too.", "Energies are from the Fermi level, and states are counted down to −12 eV. A shell may have gaps between its marks, so its centre is a mean and needn't be a level. Weight in a distant band can pull a mark far out, and the centre too.", "Densities of states are of both spins, and are converged to about 5%, except beside narrow peaks and in dips. Those at the Fermi level are averaged over about 0.1 eV, so beside a steep edge they take in its tail."], "caution": "Some of these results are doubtful; see the notes after them.", "structure": {"cell": {"a": 4.319, "c": 21.179}, "sites": [["Mg", "6c", 0, 0, 0.1231], ["Mg", "6c", 0, 0, 0.3734], ["Ni", "3a", 0, 0, 0], ["Ni", "6c", 0, 0, 0.2507], ["Pd", "3b", 0, 0, 0.5]], "relaxed_in": "r²SCAN", "starting_structure": "a calculated one from the Alexandria database"}, "values": {"filled_shells": {"Ni 3d": {"electrons_per_atom": 9.1, "centre_eV": -1.64, "lower_mark_eV": -2.7, "upper_mark_eV": -1.0}, "Pd 4d": {"electrons_per_atom": 9.6, "centre_eV": -3.55, "lower_mark_eV": -4.4, "upper_mark_eV": -2.2}}, "states_at_the_fermi_level_per_eV_per_atom": 0.31, "mean_states_per_eV_per_atom_in_ranges_from_the_fermi_level": {"−1.5 to 0 eV": 1.21, "−0.3 to 0 eV": 0.33, "0 to 0.3 eV": 0.46, "0 to 1.5 eV": 0.37}, "shares_at_the_fermi_level_percent": {"Ni 3d": 39, "Pd 4d": 5, "the rest": 57}, "states_at_the_fermi_level_per_eV_per_atom_of_its_element": {"Ni 3d": 0.33, "Pd 4d": 0.11}}, "ground_state": {"method": "r²SCAN", "program": "our DFT code", "energy_above_hull_meV_per_atom": 64, "magnetic_order": "ferromagnetic"}, "notes_on_the_results": {"notes": ["Within 1.5 eV of the Fermi level the density of states, per eV and atom and averaged over about 0.1 eV, is highest (3.43) at −1.35 eV. It stays above half of that from −1.88 to −1.07 eV, which reaches beyond those 1.5 eV. Within 1.5 eV of the Fermi level it is lowest (0.27) at the upper end of that range.", "The rest of the states lies in shells that aren't named, such as most elements' outer s, or in no orbital, as between the atoms. At the Fermi level it is so large that the named shells are a poor description. Most metals' empty p shells aren't projected on, so their neighbours' counts and shares take in part of that weight.", "The remaining notes are on the crystal's structure and ground state.", "DFT often gives a metal weak moments that the real one lacks, so this one's may not be real."]}, "run_times": {"this_property": ["Our DFT code, r²SCAN single point with density of states (8 atoms, 10×10×10 k-mesh, 18×18×18 k-mesh for the density of states, spin-polarised): 55 s on 16 vCPUs (AMD EPYC)."]}}